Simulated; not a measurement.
{"formula": "Th2Se5", "space_group": "Pbcn", "property": "the gap and the moments in a hybrid functional", "method": {"name": "a hybrid functional, starting from the crystal as relaxed in r²SCAN", "program": "dft", "settings": {"hybrid": "r2SCANh"}, "run_in": "r²SCANh", "as_run": ["The DFT code calculated the crystal as relaxed in r²SCAN, with no atom moved, in r²SCANh, which has 10% exact exchange at every range, with the rest of exchange and correlation from r²SCAN."], "in_general": "Bands and any moments are made self-consistent in the hybrid from the ground state's magnetic order, with atoms held and without spin–orbit coupling. The less a crystal screens, the more exact exchange it needs. In our tests against 125 nonmagnetic solids' measured gaps, HSE06 was mostly nearer where PBE0 gave under 5 eV, which averaged 0.5 too wide. PBE0 was nearer above. Beyond 6.5 eV both fell short. The DFT code gives the levels and the moments, and our own scripts find the band edges among them."}, "notes": ["The DFT code calculated the crystal as relaxed in r²SCAN, with no atom moved, in r²SCANh, which has 10% exact exchange at every range, with the rest of exchange and correlation from r²SCAN."], "values": {"band_gap_by_r²SCANh_in_eV": 1.42}, "structure": {"cell": {"a": 8.029, "b": 10.722, "c": 8.041}, "sites": [["Th", "8d", 0.262, 0.1471, -0.0129], ["Se", "4c", 0, 0.7496, 0.25], ["Se", "8d", 0.11, 0.1021, 0.3596], ["Se", "8d", 0.1325, 0.3927, 0.1162]], "relaxed_in": "r²SCAN", "starting_structure": "a measured one from the Crystallography Open Database"}, "notes_on_the_results": {"notes": ["Band gap (r²SCANh): 1.42 eV, indirect, from a point near k = (0.43, 0.49, 0.08) to a point near k = (0.43, 0, 0.08). At their nearest, the two edges' k-points lie 0.29 Å⁻¹ apart. The least direct gap is 1.46 eV, at a point near k = (0.43, 0, 0.08). r²SCAN's own gap is 1.04 eV, and its least direct gap is 1.07 eV. Here k is in the reciprocal axes of the conventional cell."]}, "run_times": {"this_calculation": ["r²SCANh single point with band energies (28 atoms, 24 k-points, bands at 4 k-points): 92 s on 32 vCPUs (AMD EPYC)."]}}